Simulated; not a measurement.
{"step": "SiH4* + F* → SiH3* + HF*", "covered_by": "F*, 14 in the cell, or 12.8 a nm²", "face": "Ir(211)", "about": "Part of a network of reactions for the thermal atomic layer deposition of Ir on itself. The slab was cut from the crystal at rev-vdW-DF2's lattice (a = 3.859 Å), and is 8.5 Å thick, with its lowest 50% of atoms held. It has (111) terraces three atoms wide, between (100) steps. In rev-vdW-DF2's tests of this slab with Cl, CO and an adatom, a finer k-mesh than the energies' moved an energy of adsorption by up to 0.008 eV (0.4%), a wider cell (where the site was the same) by 0.009 eV (0.5%), and more held layers by 0.02 eV (1.2%), where the percentages are of those energies' mean size.", "method": "Plane-wave PAW DFT in our DFT code. rev-vdW-DF2 made the structures and vibrations, from starts that learned potentials proposed, and r²SCAN+rVV10, optB88-vdW and RPBE are single points on those structures. optB88-vdW is close kin to rev-vdW-DF2, so their agreement shows little. RPBE has no dispersion, so it binds large fragments too weakly, to the slab and to each other. A star marks what is adsorbed. Energies are electronic, with no zero-point energy unless they say so. PET-MAD ran with D3 dispersion. The slab is Ir72, with its lowest 36 atoms held, in a cell of 1.09 nm² by 25 Å, with a dipole correction. Its k-mesh is 2×2 shifted for structures and 3×3 shifted for energies, which are extrapolated from a Gaussian smearing of 0.2 eV. Each energy had a search for lower electronic states. rev-vdW-DF2's also tested for a magnet, and the other methods have spin only where it found one. In a bond or a structure the slab's atoms are marked (s) and the layer's (l), and z is from the slab's highest atom under the layer alone. Atoms count as bonded within 1.22 times the sum of their covalent radii plus 0.1 Å, and hollows of different stacking aren't told apart. Wavenumbers are with the slab held still, so by the reduced mass the stretch of a bond to one of its atoms is too low, by up to about half where that atom is much the lighter. The layer is held still too, so the stretch of a heavy atom's bond to one of its light atoms can be several times too low. The layer's copies are spectators, and whatever the equation names is added to them. Every structure has that same count, which stay whole on the slab but are arranged anew, and its energy is taken against the layer alone, as its own search arranged it, which needn't be the lowest way. What is added can squeeze the spectators into the rest of a small cell, which can cost more than on a wide face at this coverage. Only a metal atom that is added, bare or in a complex, may bond to spectators, and not if one of its ligands is their like. Any other bond to one counts as another species, and so as another step. Whether such a layer would form, or last at a process's temperature, isn't tested here. Each reactant and product is at its lowest found, in a cell of its own with the whole layer. But SiH4* was sought by landing the free molecule, so a lower form may lie behind a barrier. A path may pass through such a form, and the values still count from the given one.", "the_layer_alone_in_rev-vdW-DF2": {"copies_by_their_bonds": {"F to 2 Ir": 8, "F to 1 Ir": 6}}, "search": "The learned potential PET-MAD began 18 scans and 40 guesses with the bonds half made, tried tops in 80 further arrangements of the spectators, and refined the lowest. DFT tried 2 of its lowest paths, and a lower one may exist. Moves between sites, of the spectators too, are taken to be faster than the step.", "known_errors": ["Against 15 barriers of small molecules on Ru, Rh, Ir and NiAl, derived from measurements (three are those of functionals that match molecular beams, one of them RPBE), the mean absolute error was 0.41 eV (46% of the mean size) in rev-vdW-DF2, 0.50 (55%) in r²SCAN+rVV10, 0.35 (39%) in optB88-vdW and 0.16 (18%) in RPBE. On average rev-vdW-DF2 put the 7 from the gas 0.56 eV (77%) too low, the 5 splittings on the surface 0.29 eV (31%) too low and the 3 recombinations 0.28 eV (22%) too high. In rev-vdW-DF2, 29 differences between them of over 0.2 eV (0.87 on average) were 58% off, and 86% had the right sign. So rev-vdW-DF2 missed our pass mark (0.2 eV and 25%, with differences under 50% off and 85% right in sign). RPBE met it. Trends between faces are barely tested. No measured case had a halogen, a precursor or a large ligand, or was on Mo or a silicide.", "That check is of clean faces. Among spectators only two values were checked, water's binding among O on Ru and CO's barrier to burning among O on Rh (with 0.44 of a layer, against the measured 0.5), and the mean absolute error was 0.18 eV (20% of the mean size) in rev-vdW-DF2, 0.33 (37%) in r²SCAN+rVV10, 0.18 (21%) in optB88-vdW and 0.27 (30%) in RPBE. These are too few for a pass.", "A lower arrangement may exist. A fragment that is no step's reactant has seldom had such a start.", "Of 161 random states and tops on covered faces, a search twice as long from another seed found one lower by over 0.1 eV for 29 (18%), by 1.12 eV at most, and only a higher one for 25. It found one for 1 of the 2 that had none.", "In 14 random cases with no spin in the narrower cells, VASP's r²SCAN+rVV10 gave the saddles' heights over their two ends within 0.008 eV of this program's on average (1.0% of their mean size), and 0.04 eV at worst."], "outcome": "The top is a saddle that was converged on DFT's forces, with a negative curvature along its mode. DFT relaxations from its two sides gave the structures before and after it. Those could stop at 0.05 eV/Å, so either may be a shelf and no true minimum.", "top_above_the_reactants_eV": {"covered": {"rev-vdW-DF2": 0.61, "r²SCAN+rVV10": 0.06, "optB88-vdW": 0.73, "RPBE": 0.93, "range": "0.87 eV, 149% of their mean size (0.67 eV without RPBE)"}}, "top_above_the_products_eV": {"covered": {"rev-vdW-DF2": 1.7, "r²SCAN+rVV10": 1.74, "optB88-vdW": 1.8, "RPBE": 1.79, "range": "0.10 eV, 6% of their mean size (0.10 eV without RPBE)"}}, "reaction_energy_eV": {"covered": {"rev-vdW-DF2": -1.09, "r²SCAN+rVV10": -1.67, "optB88-vdW": -1.07, "RPBE": -0.86, "range": "0.81 eV, 69% of their mean size (0.60 eV without RPBE)", "signs": "agree"}}, "rates": {"about": "By transition-state theory, at kT/h over the highest in free energy of the top and the two sides, with no tunnelling, diffusion or count of equivalent paths. Where two fragments meet, a constant is per site, and is to be multiplied by both coverages. The adsorbate's atoms vibrate harmonically on a rigid slab, with imaginary modes and those under 50 cm⁻¹ raised to that, which understates the entropy of what is loosely bound. They leave out the layer's own vibrations and the entropy of its arrangements.", "°C": [200, 300, 400], "forward": {"rev-vdW-DF2_zero_point_change_to_the_top_eV": -0.13, "rev-vdW-DF2_prefactor_over_the_top_at_300_°C_per_s": "7.3e+12", "log10_rate_constant_per_s": {"rev-vdW-DF2": [7.7, 8.6, 9.3], "r²SCAN+rVV10": [13.0, 13.1, 13.1], "optB88-vdW": [6.4, 7.6, 8.4], "RPBE": [4.2, 5.8, 6.9], "range": [8.8, 7.3, 6.2], "range_without_RPBE": [6.6, 5.5, 4.7]}}, "backward": {"rev-vdW-DF2_zero_point_change_to_the_top_eV": -0.16, "rev-vdW-DF2_prefactor_over_the_top_at_300_°C_per_s": "1.6e+13", "log10_rate_constant_per_s": {"rev-vdW-DF2": [-3.3, -0.3, 1.8], "r²SCAN+rVV10": [-4.2, -1.0, 1.2], "optB88-vdW": [-4.4, -1.2, 1.0], "RPBE": [-4.3, -1.1, 1.1], "range": [1.1, 0.9, 0.8], "range_without_RPBE": [1.1, 0.9, 0.8]}}}, "in_rev-vdW-DF2": {"apart": {"SiH4*": "Si to 2 Ir; H to 1 Ir (×2)", "F*": "F to 1 Ir", "HF*": "F to 1 Ir", "SiH3*": "Si to 3 Ir; H to 1 Ir (×2)"}, "along_the_path": {"before": {"eV_against_the_top_on_the_structures_mesh": -0.5, "parting_Si1–H4_Å": 1.78, "forming_H4–F6_Å": 2.63, "bonded": "Si to 3 Ir; H to 1 Ir (×2); H to 2 Ir; F to 2 Ir"}, "top": {"eV_against_the_top_on_the_structures_mesh": 0.0, "parting_Si1–H4_Å": 2.01, "forming_H4–F6_Å": 1.35, "bonded": "Si to 3 Ir; H to 1 Ir (×3); F to 1 Ir"}, "after": {"eV_against_the_top_on_the_structures_mesh": -2.19, "parting_Si1–H4_Å": 3.44, "forming_H4–F6_Å": 0.97, "bonded": "Si to 3 Ir; H to 1 Ir (×2)"}}, "at_the_top": {"bonds_to_the_slab_Å": {"Si1–Ir(s)": [2.32, 2.36, 2.41], "H3–Ir(s)": [1.64], "H4–Ir(s)": [1.82], "H5–Ir(s)": [1.64], "F6–Ir(s)": [2.19]}, "own_bonds_Å": {"Si1–H2": 1.48}, "bader_charge_e": 1.05, "bader_charges_e": {"Si1": 2.09, "H2": -0.53, "H3": -0.05, "H4": 0.23, "H5": -0.08, "F6": -0.6}, "work_function_eV": {"the_layer_alone": 7.7, "with_it": 7.3}, "wavenumbers_cm-1": "865i 173 211 255 275 334 386 468 478 516 565 593 703 731 976 1950 1976 2233", "to_the_nearest_spectators_Å": ["H3–F(l) 2.30", "F6–F(l) 2.47", "H5–F(l) 2.54"], "structure_Å": "Si1 0.00 0.00 0.68; H2 -0.26 -0.27 2.11; H3 -0.80 1.75 0.77; H4 0.13 -1.88 -0.03; H5 1.87 -0.46 0.80; F6 0.89 -2.51 0.89; Ir(s) -0.58 -0.92 -1.41; Ir(s) -0.26 1.79 -0.78; Ir(s) 1.92 -0.01 -0.77; Ir(s) 0.08 -4.34 0.00; F(l) -2.64 3.09 1.03; F(l) -1.18 -3.66 1.59; F(l) 3.17 1.56 1.63"}}, "notes": ["HF* is bound differently on the clean face (no bond to the slab), so the two faces' values are of unlike states."], "doubts": ["Some of these results are doubtful; see the notes after them."], "notes_on_the_results": {"doubts": ["SiH4* has a pose 0.25 eV lower in rev-vdW-DF2 that counts as broken, though its Si–H distance is only 2.01 Å, so its energy depends on where a bond is taken to end.", "In rev-vdW-DF2 2 of 5 starts of SiH4* didn't stay as they were. The lowest of those became SiH2* + 2 H*, 0.25 eV below the given state, which may be short-lived.", "On PET-MAD 25 of 56 starts of SiH4* broke up, so it may split where it reaches the slab, as most of those starts put it in a ready hole in the layer. Its state is only the lowest that stayed whole.", "In rev-vdW-DF2 2 of 6 starts of HF* didn't stay as they were. The lowest of those bonded to a spectator, or changed or pushed off one, 0.01 eV below the given state, which may be short-lived.", "SiH3* has a pose 0.65 eV lower in rev-vdW-DF2 that counts as broken, though its Si–H distance is only 2.13 Å, so its energy depends on where a bond is taken to end.", "In rev-vdW-DF2 4 of 6 starts of SiH3* didn't stay as they were. The lowest of those became SiH* + 2 H*, 1.71 eV below the given state, which may be short-lived."]}, "run_times": ["a search for a fragment's layers with the learned potential PET-MAD (98 atoms): 3,313 s on 16 vCPUs (AMD EPYC).", "anneals by molecular dynamics, and relaxations with a learned potential, and not DFT (86 atoms): 99 s on one shared H100.", "relaxations with a learned potential, and not DFT (86 atoms): 2 s on one shared H100.", "rev-vdW-DF2 relaxation of a slab in our DFT code, 5 runs (86 atoms): 66 to 286 s each on 16 vCPUs (AMD EPYC, Intel Xeon).", "rev-vdW-DF2 single point on a slab in our DFT code, with a search for lower electronic states, 3 runs (86 to 92 atoms): 36 to 528 s each on 16 vCPUs (AMD EPYC, Intel Xeon).", "a search for a fragment's poses with the learned potential PET-MAD (77 atoms): 247 s on 16 vCPUs (Intel Xeon).", "a search for a fragment's poses among spectators with the learned potential PET-MAD (91 atoms): 838 s on 16 vCPUs (AMD EPYC).", "a search for a step's saddles with the learned potential PET-MAD (92 atoms): 971 s on 16 vCPUs (AMD EPYC).", "rev-vdW-DF2 search for a saddle and its ends in our DFT code, with the learned potential PET-MAD choosing the steps, 3 runs (92 atoms): 159 to 7,882 s each on 16 vCPUs (AMD EPYC, Intel Xeon).", "r²SCAN+rVV10 single point on a slab in our DFT code, with a search for lower electronic states, 2 runs (86 to 92 atoms): 187 to 408 s each on 16 vCPUs (AMD EPYC, Intel Xeon).", "optB88-vdW single point on a slab in our DFT code, with a search for lower electronic states, 2 runs (86 to 92 atoms): 60 to 166 s each on 16 vCPUs (AMD EPYC, Intel Xeon).", "RPBE single point on a slab in our DFT code, with a search for lower electronic states, 2 runs (86 to 92 atoms): 53 to 150 s each on 16 vCPUs (AMD EPYC, Intel Xeon).", "rev-vdW-DF2 force constants of an adsorbate by finite differences in our DFT code (92 atoms): 581 s on 16 vCPUs (AMD EPYC)."]}